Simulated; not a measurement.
{"formula": "TiPd6Hg", "space_group": "P4/mmm", "property": "plasma frequency and Fermi velocity", "method": {"name": "r²SCAN", "program": "The DFT code and BoltzTraP2 26.3.1", "known_error": "In our tests on 28 metals, its plasma frequencies missed the measured ones by 13% in the median and were mostly too high, most of all in the magnets Fe and FeSn, at 1.7 and 2.6 times the measured."}, "notes": ["BoltzTraP2 interpolated the bands from 1014 irreducible k-points. The sums over the Fermi surface are at 300 K, without spin–orbit coupling. The plasma frequency is Drude's, unscreened. All electrons are taken to have one mean free path λ, which isn't calculated. Correlations that make electrons heavier are left out."], "values": {"plasma_frequency_eV": 4.22, "rms_fermi_velocity_1e5_m_per_s": 3.85, "resistivity_times_mean_free_path_1e-16_ohm_m2": 12.6, "lowest_plasma_frequency_eV": 2.97, "highest_plasma_frequency_eV": 4.72, "resistivity_times_mean_free_path_along_best_axis_1e-16_ohm_m2": 10.6, "resistivity_times_mean_free_path_along_worst_axis_1e-16_ohm_m2": 20.3}, "structure": {"cell": {"a": 3.931, "c": 8.011}, "sites": [["Ti", "1a", 0, 0, 0], ["Pd", "1c", 0.5, 0.5, 0], ["Pd", "1d", 0.5, 0.5, 0.5], ["Pd", "4i", 0, 0.5, 0.2352], ["Hg", "1b", 0, 0, 0.5]], "relaxed_in": "r²SCAN", "starting_structure": "a calculated one from the Alexandria database"}, "ground_state": {"method": "r²SCAN", "program": "dft", "energy_above_hull_meV_per_atom": 0, "magnetic_order": "none"}, "notes_on_the_results": {"notes": ["The plasma frequency is 4.72 eV in the ab plane and 2.97 along c, with a root mean square of 4.22. On their own k-mesh, these sums have 0.71 states per eV and atom at the Fermi level.", "The resistivity times λ is 10.6 × 10⁻¹⁶ Ω m² in the ab plane and 20.3 along c, with a harmonic mean of 12.6."]}, "run_times": {"this_property": ["r²SCAN single point with band energies, 2 runs (8 atoms, 384 k-points): 25 s (bands at 72 k-points) and 35 s (bands at 165 k-points) on 4 vCPUs (Intel Xeon).", "r²SCAN single point with band energies, 5 runs (8 atoms, 384 k-points): from 16 s to 20 s (both of those: bands at 320 k-points) on 16 vCPUs (Intel Xeon), summing to 91 s.", "BoltzTraP2, band interpolation and Boltzmann transport, 4 runs (8 atoms, 8 bands): from 4 s (72 irreducible k-points) to 10 s (1,014 irreducible k-points) on 4 vCPUs (AMD EPYC), summing to 25 s.", "Together these used 30 vCPU-minutes."]}}